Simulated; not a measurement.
{"formula": "Mo2Pt9Zn", "space_group": "P4/mmm", "property": "magnetic ground state among collinear orders", "method": {"name": "r²SCAN", "program": "dft", "known_error": "On metals with no moment on V to Ni or in an f shell in our tests, it told rightly whether a magnet has a net moment or is an antiferromagnet in 4 of 7, gave moments to 7 of 18 that have no magnetic order, and made weak magnets' moments several times too large. Its competing phases and elements may have used any of our builds. Put on one zero, their energies agreed within 0.13 meV per atom in nine of ten, but about one magnetic run in fifty ended in another state."}, "notes": ["The moments are spins alone, and a site's is that within a sphere whose radius is about 0.4 of its atom's shortest bond.", "A label such as Pt2 counts that element's sites, in the structure's order.", "The values with spin–orbit coupling rest on a further run, with no atom moved and the spins started along c. All the others leave it out.", "The polarisation is averaged over about 0.1 eV.", "r²SCAN can give a metal moments that are too large, or that the real one lacks, and can choose the wrong order."], "caution": "Some of these results are doubtful; see the notes after them.", "structure": {"cell": {"a": 3.927, "c": 11.794}, "sites": [["Mo", "2g", 0, 0, 0.327], ["Pt", "1c", 0.5, 0.5, 0], ["Pt", "2e", 0, 0.5, 0.5], ["Pt", "2h", 0.5, 0.5, 0.3341], ["Pt", "4i", 0, 0.5, 0.1683], ["Zn", "1a", 0, 0, 0]], "relaxed_in": "r²SCAN", "starting_structure": "a calculated one from the Alexandria database"}, "values": {"magnetic_order": "ferromagnetic", "kind_of_order_is_decided_in_this_method": false, "net_moment_μB_per_formula_unit": 2.59, "magnetisation_T": 0.17, "site_moments_μB": {"Mo": 1.04, "Pt2": 0.04}, "spin_polarisation_at_fermi_level_percent": 63, "with_spin_orbit": {"sizes_of_spin_moments_μB": {"Mo": 1.0}, "net_spin_moment_μB_per_formula_unit": 2.47}, "without_it_on_the_same_k_points": {"sizes_of_spin_moments_μB": {"Mo": 1.04}, "net_spin_moment_μB_per_formula_unit": 2.55}, "list_of_orders": [{"order": "parallel spins", "energy_meV_per_magnetic_atom": 0}, {"order": "spins opposed in none of the Mo–Mo pairs at 3.93 Å, none at 4.08 Å and all at 7.71 Å", "energy_meV_per_magnetic_atom": 2.4}, {"order": "spins opposed in none of the Mo–Mo pairs at 3.93 Å, all at 4.08 Å and all at 7.71 Å", "energy_meV_per_magnetic_atom": 25}, {"order": "spins opposed in 1/4 of the Mo–Mo pairs at 3.93 Å, none at 4.08 Å and none at 7.71 Å", "energy_meV_per_magnetic_atom": 26}, {"order": "spins opposed in all of the Mo–Mo pairs at 3.93 Å, all at 4.08 Å and none at 7.71 Å", "energy_meV_per_magnetic_atom": 61}]}, "ground_state": {"method": "r²SCAN", "program": "dft", "energy_above_hull_meV_per_atom": 58}, "notes_on_the_results": {"notes": ["By their coarse meshes of k-points, the list's energies can be several meV off.", "The magnetic order is undecided, since the lowest states are too close to rank with confidence. One of them has opposed spins and no net moment, and the values are for another.", "This is the lowest state found from 14 collinear starts. The list's distances and energies, per Mo, are from rougher runs with fewer k-points, on the structure relaxed from parallel spins. With the full k-points, and relaxed only where that promised a gain, the best other state lies 2.4 meV per Mo higher. The list leaves out further states, from +29 up."]}}